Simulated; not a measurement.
{"formula": "W3Fe3C", "space_group": "Fd-3m", "property": "orbital make-up of the electronic states", "method": {"name": "r²SCAN, with Löwdin's projections of the states", "program": "our DFT code", "known_error": "In our tests on 61 crystals, our DFT code and VASP agreed within 0.05 eV on a centre and 1 point on a share nine times in ten, but another choice of orbitals often changes a share by 10 to 60% of itself, and typically moves a centre by 0.1 eV, or by 0.3 for an early metal's d and 0.7 for a metal's p."}, "notes": ["Our DFT code projects the states on free atoms' orbitals, made orthogonal by Löwdin's method, and our own script averages over energy, so counts and shares are approximate.", "A shell's centre is the mean energy of the middle 80% of its filled states, over all its element's atoms, and its marks are the means around their 10% and 90% points. Its count includes its share of the bonds, so a formally empty shell has one too.", "Energies are from the Fermi level, and states are counted down to −12 eV, or −17 for W 5d and C 2p. A shell may have gaps between its marks, so its centre is a mean and needn't be a level. Weight in a distant band can pull a mark far out, and the centre too.", "Densities of states are of both spins, and are converged to about 5%, except beside narrow peaks and in dips. Those at the Fermi level are averaged over about 0.1 eV, so beside a steep edge they take in its tail.", "The rest of the states lies in shells that aren't named, such as most elements' outer s, or in no orbital, as between the atoms. Most metals' empty p shells aren't projected on, so their neighbours' counts and shares take in part of that weight.", "These states are calculated without spin–orbit coupling, which would split W 5d.", "The remaining notes are on the crystal's structure and ground state.", "r²SCAN puts the magnetic metals Cr, Fe and Co too low in energy beside many of their compounds, so one that has been made can seem unstable, most of all where that element is among its competing phases.", "r²SCAN can give a metal moments that are too large, or that the real one lacks, and can choose the wrong order."], "values": {"filled_shells": {"W 5d": {"electrons_per_atom": 5.0, "centre_eV": -3.27, "lower_mark_eV": -6.9, "upper_mark_eV": -0.7}, "Fe 3d": {"electrons_per_atom": 6.7, "centre_eV": -2.87, "lower_mark_eV": -4.9, "upper_mark_eV": -0.9}, "C 2p": {"electrons_per_atom": 3.3, "centre_eV": -5.71, "lower_mark_eV": -7.7, "upper_mark_eV": -2.6}}, "states_at_the_fermi_level_per_eV_per_atom": 0.7, "mean_states_per_eV_per_atom_in_ranges_from_the_fermi_level": {"−1.5 to 0 eV": 0.74, "−0.3 to 0 eV": 0.67, "0 to 0.3 eV": 0.75, "0 to 1.5 eV": 0.69}, "shares_at_the_fermi_level_percent": {"W 5d": 52, "Fe 3d": 38, "C 2p": 3, "the rest": 8}, "states_at_the_fermi_level_per_eV_per_atom_of_its_element": {"W 5d": 0.84, "Fe 3d": 0.62, "C 2p": 0.14}}, "structure": {"origin_choice": 2, "cell": {"a": 11.174}, "sites": [["W", "48f", 0.4313, 0.125, 0.125], ["Fe", "16c", 0, 0, 0], ["Fe", "32e", 0.2069, 0.2069, 0.2069], ["C", "16d", 0.5, 0.5, 0.5]], "relaxed_in": "r²SCAN", "starting_structure": "a calculated one from the Materials Project"}, "ground_state": {"method": "r²SCAN", "program": "our DFT code", "energy_above_hull_meV_per_atom": 91, "magnetic_order": "ferromagnetic"}, "notes_on_the_results": {"notes": ["Within 1.5 eV of the Fermi level the density of states, per eV and atom and averaged over about 0.1 eV, is highest (1.21) at the lower end of that range. Within 1.5 eV of the Fermi level it is lowest (0.54) at −0.35 eV."]}, "run_times": {"this_property": ["Our DFT code, r²SCAN single point with density of states (28 atoms, 6×6×6 k-mesh, 10×10×10 k-mesh for the density of states, spin-polarised): 92 s on 16 vCPUs (AMD EPYC)."]}}